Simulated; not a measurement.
{"formula": "LaOsRhB2", "space_group": "F222", "property": "optical response and colour of a metal", "method": {"name": "r²SCAN", "program": "dft", "known_error": "In our tests on 21 metals, its reflectance near 633 nm missed the measured one by 4 percentage points in the median, but by 19 to 28 in copper, TiN and AuAl₂, and in an earlier test by 38 in VN."}, "notes": ["The spectrum is that of independent particles, without local fields or spin–orbit coupling. The free electrons' damping isn't calculated, but taken as 0.1 eV. The transitions between bands are smeared by 0.1 eV, and their lifetimes, which would smooth peaks and dips, are left out.", "A reflectance is a flat surface's at normal incidence, and the colour is that of its mirror reflection in daylight. They and ε are means over polarisations. The film is free-standing and has that mean ε, and the sunlight is AM1.5G. The sphere is far smaller than the wavelength, and a value for a range is a mean over photon energy.", "r²SCAN misplaces the f levels of La, so the transitions from or to them are unreliable.", "The lowest plasmon is taken as the first energy at which ε₁ rises through zero with an ε₂ under 2, or under 5 if that zero is sharp. The strongest peak of energy loss can lie far higher. Over 8 eV ε₁ often grazes zero, so the plasmon can be many eV wide, and another zero could have counted. Its energy hasn't been tested against measurement."], "values": {"unscreened_plasma_energy_of_free_electrons_eV": 2.88, "least_unscreened_plasma_energy_over_polarisations_eV": 2.46, "polarisation_of_plasmon_and_onset": "along b", "lowest_plasmon_eV": 15.46, "interband_onset_eV": null, "reflectance_percent": {"450 nm": 48, "550 nm": 47, "633 nm": 47, "650 nm": 46}, "permittivity_at_633_nm": {"ε1": 13, "ε2": 18}, "interband_ε2": {"0.5 eV": 36, "0.75 eV": 24, "1 eV": 19, "1.25 eV": 14, "1.5 eV": 15, "2 eV": 19, "3 eV": 14, "5 eV": 8.0}, "colour_CIELAB": {"L*": 75, "a*": 0, "b*": 0, "C*": 0}, "sunlight_absorbed_by_an_opaque_piece_percent": 52, "daylight_through_a_10_nm_film_percent": 24, "width_of_hyperbolic_range_eV": 0.0, "absorption_of_a_small_sphere_in_water_um2_per_um3": {"400 to 700 nm": 12, "700 to 1350 nm": 5.3}, "mean_interband_ε2_from_800_to_2500_nm": 20}, "structure": {"cell": {"a": 6.344, "b": 9.274, "c": 10.413}, "sites": [["La", "4a", 0, 0, 0], ["La", "4c", 0.25, 0.25, 0.25], ["Os", "8g", 0, 0, 0.3647], ["Rh", "8h", 0.25, 0.25, 0.617], ["B", "8f", 0, 0.3307, 0], ["B", "8i", 0.25, 0.5643, 0.25]], "relaxed_in": "r²SCAN", "starting_structure": "a calculated one from the Open Quantum Materials Database"}, "ground_state": {"method": "r²SCAN", "program": "dft", "energy_above_hull_meV_per_atom": 0, "magnetic_order": "none"}, "notes_on_the_results": {"notes": ["The free electrons' plasma energy is 2.88 eV (2.7 along a, 3.4 along b and 2.5 along c). The plasmon is given for light polarised along b, where the crystal conducts best. That polarisation's ε₁ first rises through zero at 1.13 eV, but with an ε₂ of 13 that is too damped to count as a plasmon. The lowest zero that is sharp, or has little loss, is the plasmon at 15.46 eV.", "Up to 8 eV, the mean ε₂ of the transitions between bands has a local peak of 19 at 2.1 eV. For light polarised along b, the ε₂ of the transitions between bands is already over 1 at 0.3 eV, the lowest energy that is looked at, so no onset is given. A clear window, in which it stays under 1 just above the plasmon, is looked for only where the plasmon lies under 5 eV.", "At 633 nm, depending on the polarisation, it reflects 50% along a, 43% along b and 47% along c, a contrast of 7 points.", "The absorption of a small sphere of it in water has no strong, clear peak between 0.5 and 5 eV, but rises to 54 μm² per μm³ by 5 eV. The sphere's plasmon needs ε₁ near −3.5 and a small ε₂.", "From 5.62 eV to 7.18 eV, ε₁ is negative for one polarisation and positive for another, and that is the widest of several such stretches. But to count as hyperbolic it has to be larger in size than ε₂ in both, and no such range is 0.05 eV wide. Within that stretch it comes nearest at 5.92 eV, where ε is 2.6 + 8.7i along a, −1.4 + 8.0i along b and 0.46 + 7.1i along c."]}, "run_times": {"this_property": ["r²SCAN single point with independent-particle optics (10 atoms, 8×8×8 k-mesh, 143 bands, k·p interpolation between the k-points): 3.1 min on 4 vCPUs (Intel Xeon)."]}}